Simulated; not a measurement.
{"formula": "Mn3Ge2", "space_group": "R-3m", "property": "relaxed structure and formation energy", "method": {"name": "r²SCAN", "program": "dft", "known_error": "On magnetic metals in our tests, it missed measured formation enthalpies by 0.08 eV per atom and volumes by 2% on average. Its competing phases and elements may have used one too. Put on one zero, their energies agreed within 0.13 meV per atom in nine of ten, but about one magnetic run in fifty ended in another state."}, "notes": ["A learned potential took the relaxation's first steps, and DFT finished it. No distortion of lower symmetry was looked for, except any that an order of spins or orbitals brings, so the crystal may be unstable against one.", "The hull is built from a list of measured and predicted phases of these elements, in the same method. Most of those were relaxed by a learned potential and then loosely by DFT, which in a few left the potential's cell as it was.", "In our tests the cohesive energies of 22 transition metals missed by 0.4 eV per atom on average, and a compound carries its elements' errors in proportion.", "The states at the Fermi level are averaged over about 0.1 eV.", "A label such as Ge1 counts that element's sites, in the structure's order.", "The formation energy is relative to antiferromagnetic δ-Mn (lower in r²SCAN than its usual form) and diamond Ge.", "Our list of phases has no other structure of this formula, so none was compared.", "r²SCAN can give a metal moments that are too large, or that the real one lacks, and can choose the wrong order.", "r²SCAN's large moments on Mn made several metals' volumes over 5% too large in our tests."], "caution": "Some of these results are doubtful; see the notes after them.", "values": {"formation_energy_eV_per_atom": -0.122, "energy_above_hull_meV_per_atom": 64, "cohesive_energy_eV_per_atom": 3.61, "band_gap_eV": 0.0, "states_at_fermi_level_per_eV_per_atom": 0.41, "unenhanced_sommerfeld_coefficient_mJ_per_K2_per_mol_of_atoms": 0.96, "density_g_per_cm3": 6.83, "volume_Å3_per_atom": 15.08, "magnetic_order": "antiferromagnetic", "kind_of_order_is_decided_in_this_method": true, "net_moment_μB_per_formula_unit": 0.0, "dimensions_of_bonding": 3, "is_polar": false, "nearest_neighbours_Å": {"Mn–Ge": 2.53}, "neighbours": {"Mn": "5 Ge at 2.53 to 2.63 Å and 6 Mn (2 at 2.58, 2 at 2.64 and 2 at 2.75 Å)", "Ge1": "9 Mn (6 at 2.61 and 3 at 2.63 Å)", "Ge2": "6 Mn (3 at 2.53 and 3 at 2.55 Å) and 3 Ge at 3.01 Å"}, "lowest_mixture_of_other_formulas": [{"formula": "Mn5Ge3", "space_group": "P6_3/mcm", "share_of_atoms": 0.96, "formation_energy_eV_per_atom": -0.193, "structure_is_from": "the Materials Project"}, {"formula": "Ge", "share_of_atoms": 0.04}], "energy_above_that_mixture_meV_per_atom": 64}, "structure": {"cell": {"a": 5.215, "c": 19.206}, "sites": [["Mn", "18h", 0.1647, 0.8353, 0.4399], ["Ge", "6c", 0, 0, 0.1153], ["Ge", "6c", 0, 0, 0.332]], "relaxed_in": "r²SCAN", "before_relaxation": {"source": "a calculated one from the Open Quantum Materials Database", "space_group": "R-3m", "cell": {"a": 5.071, "c": 18.472}, "sites": [["Mn", "18h", 0.1657, 0.8343, 0.4427], ["Ge", "6c", 0, 0, 0.1081], ["Ge", "6c", 0, 0, 0.3335]]}}, "notes_on_the_results": {"notes": ["The relaxed crystal is itself among the listed phases, one from OQMD.", "In its magnetic order, a distortion strains the crystal by up to 1.6% and shifts atoms by up to 0.06 Å, which is averaged out in the structure that is given."]}, "run_times": {"relaxation_and_ground_state": ["The learned potential PET-OMat, first guess at the structure, which DFT may not use (10 atoms): 10 s on 4 vCPUs (Intel Xeon).", "r²SCAN single point, 12 runs: from 9 s (10 atoms, 320 k-points, spin-polarised, light settings) to 2.0 min (20 atoms, 300 k-points, spin-polarised) on 4 vCPUs, summing to 6.6 min.", "r²SCAN single point, 8 runs (spin-polarised): from 5 s (20 atoms, 169 k-points, light settings) to 20 s (10 atoms, 320 k-points, light settings) on 16 vCPUs, summing to 99 s.", "r²SCAN single point, 2 runs (20 atoms, 196 k-points, spin-polarised, light settings): 3 to 4 s each on one H100 GPU.", "r²SCAN relaxation (10 atoms, 320 k-points, spin-polarised, 6 steps): 52 s on 4 vCPUs (Intel Xeon Platinum 8259CL).", "r²SCAN relaxation (20 atoms, 162 k-points, spin-polarised, 6 steps): 4 s on one H100 GPU.", "r²SCAN single point with band energies (20 atoms, 300 k-points, bands at 234 k-points, spin-polarised): 5 s on one H100 GPU.", "Together these used 57 vCPU-minutes and 16 s of an H100."]}}